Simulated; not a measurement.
{"formula": "CsRb3Mg2Sn2", "space_group": "Pm", "property": "Mössbauer parameters", "of": {"nucleus": "119Sn"}, "method": {"name": "r²SCAN", "program": "dft", "known_error": "In our tests its isomer shifts missed 27 measured ones by 0.12 mm/s on average, and its splittings were typically a quarter off, and too large for tin(II)."}, "notes": ["The parameters are for atoms at rest. Velocities are for the γ ray of 23.87 keV. The splitting has the sign of eQVzz, for the excited level's tabulated quadrupole moment Q of −132 mb (Stone, IAEA, INDC(NDS)-0833, 2021). A site's number counts its element's sites in the structure's order.", "The isomer shift is against CaSnO₃ or SnO₂, from the density at the nucleus by a straight line that is fitted to the measured shifts of 27 sites. How well it ranks similar crystals hasn't been tested.", "Spin–orbit coupling is left out, which can move the gradients at and beside Sn. In our tests it moved some heavy elements' by next to nothing, and Bi's in Bi₂Se₃ by over half."], "caution": "The crystal's structure or ground state is in some doubt; see the notes after the results.", "values": {"sites": {"Sn1": {"isomer_shift_mm_per_s": 2.08, "quadrupole_splitting_mm_per_s": -0.31, "Vzz_1e21_V_per_m2": 3.64, "asymmetry": 0.45, "Vzz_axis": "at 44° to its shortest bond (to Mg)"}, "Sn2": {"isomer_shift_mm_per_s": 2.08, "quadrupole_splitting_mm_per_s": 0.35, "Vzz_1e21_V_per_m2": -4.02, "asymmetry": 0.53, "Vzz_axis": "along b"}}, "mean_isomer_shift_mm_per_s": 2.08}, "structure": {"cell": {"a": 7.29, "b": 6.745, "c": 7.497, "beta": 104.75}, "sites": [["Cs", "1a", 0, 0, 0], ["Rb", "1a", 0.3424, 0, 0.6679], ["Rb", "1b", 0.0772, 0.5, 0.3886], ["Rb", "1b", 0.7355, 0.5, 0.7228], ["Mg", "2c", 0.5417, 0.2501, 0.1968], ["Sn", "1a", 0.7783, 0, 0.4499], ["Sn", "1b", 0.3011, 0.5, 0.9465]], "relaxed_in": "r²SCAN", "starting_structure": "a calculated one from the Open Quantum Materials Database"}, "ground_state": {"method": "r²SCAN", "program": "dft", "energy_above_hull_meV_per_atom": 3, "magnetic_order": "none"}, "notes_on_the_results": {"notes": ["By Löwdin's projections, Sn1's valence shell holds 1.70 s and 3.97 p electrons, of which the p orbital along the axis of Vzz holds 1.29 electrons, and the two across it 1.34 each on average; Sn2's valence shell holds 1.71 s and 3.94 p electrons, of which the p orbital along the axis of Vzz holds 1.31 electrons, and the two across it 1.32 each on average. These counts move charge from anions to cations, so they compare only between sites with like neighbours, and to about 0.03 electron. In our tests an imbalance of under 0.2 electron followed the gradient poorly. In a few test crystals an s electron was worth about +3.6 mm/s of shift, and a p electron −0.4.", "The remaining notes are on the crystal's structure and ground state.", "In r²SCAN, a gap as narrow as this crystal's is often half the real one, or less."]}, "run_times": {"this_property": ["r²SCAN single point with electric field gradients (8 atoms, 120 k-points): 40 s on 4 vCPUs (Intel Xeon).", "r²SCAN single point (8 atoms, 120 k-points): 42 s on 4 vCPUs (Intel Xeon).", "Together these used 5.5 vCPU-minutes."]}}